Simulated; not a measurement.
{"film": "amorphous In₂O₃", "defect": "one added H", "method": "Plane-wave PAW DFT in VASP 6.6.1, with the potentials In_d, Ga_d_GW, Zn, O and H, at 450 eV, in a periodic amorphous cell of about 72 metal atoms, made self-consistent at the one k-point (¼, ¼, ¼). Each run begins with a rough one in PBEsol, which in a charged cell gives a BRMIX warning, as it starts from neutral atoms. Every run is a single point at a structure that r²SCAN relaxed in our DFT code, in a cell that a learned potential had quenched. A defect's structure is a minimum from a search about one site. It needn't be the lowest there, nor its charge the stable one. The cell has one defect for about 100 O, and a uniform background cancels any charge. Its O are matched to the perfect film's by the least movement, which also names any vacant site, and a distance from the defect is from the nearest of that site and its H. r²SCAN and LAK are meta-GGAs, and HSE06 is a screened hybrid. A shift is a core electron's binding energy, as XPS sees it, less its element's mean in the perfect cell. An initial-state shift has no hole, and is that of the depth of r²SCAN's 1s level, for the metals too. A shift with the hole comes from the cost in total energy of taking an electron from one atom's O 1s, In 3d, Ga 2p or Zn 2p shell and out of the cell, while the valence electrons relax, without spin, and the atoms and the other core electrons are held. That cost less the 1s level's depth is set against its mean over eight O, or two atoms of that metal, drawn at random from the perfect cell, and the difference is added to the initial-state shift. A defect's cell is aligned with the perfect one on the levels of the half of the atoms that lie furthest from the defect. The atoms described are any hydroxyl's O, the nearest metal to any H on metal and, where electrons are trapped, the nearby metal or pair of metals whose spheres gain most s electrons in r²SCAN. Beside an H, those must also match the metals that hold the electrons in our DFT code. If that leaves no O or no metal, the most changed one is added, which is that within 4 Å whose 1s level the defect moves most, up or down. In, Ga and Zn count as bonded to O within 2.65, 2.35 and 2.5 Å, and to H within 2.45, 2.2 and 2.25, and H to O within 1.3.", "film's_making": "The film is modelled by 7 cubic, periodic and stoichiometric cells of 180 atoms, with no surface and no hydrogen of their own. A learned potential cooled each from a melt, at 30 K/ps from 1,900 to 700 K, at no pressure. Most compositions were cooled more slowly, but those like this one then tend to crystallise. 5 more of this film's cells were dropped for beginning to crystallise. r²SCAN relaxed the cells to zero pressure, though a cube keeps a shear stress of about 1 GPa, and aged them: it put a vacancy (neutral, and +2) or a proton at each O, or a hydride beside each metal atom, relaxed, undid that and relaxed again, and kept any form that was over 0.04 eV lower with no O–O or metal–metal bond. A wider search can still find lower ones. A sputtered or ALD film isn't made so, and its structure may differ.", "known_errors": "An initial-state shift can have the wrong sign beside a defect: in our first 450 or so defects, r²SCAN's hole added 0.4 to 1.0 eV at a hydroxyl, and took 0.3 to 1.0 eV from a metal with trapped electrons, 0.2 ± 0.1 from a hydride's metal and 0.1 ± 0.2 from an O beside a vacancy. Beside a charged defect that was alone, with no free carriers, the shifts would be roughly 0.2 eV higher for each positive charge and lower for each negative one, which can be 100% of them, and that isn't added. The few drawn atoms leave the zero of the shifts with a hole unsure by about 0.04 eV, or 8% of a shift of 0.5 eV. In five defects' cells, a cutoff of 600 eV or four k-points moved r²SCAN's shifts by at most 0.01 eV, or 2% of their mean size. Between gases, such shifts were within about 5% of those of PySCF with all electrons, though each metal had only two or three gases. No larger cell was tried, and no second code has repeated a film.", "lab_check": "Against hydroxyls' measured O 1s shifts in eight crystalline hydroxides and oxyhydroxides, r²SCAN's were 14% (0.16 eV) off on average, mostly too small, which passes our bar of 25%. LAK's and HSE06's were 12% off. In amorphous InGaZnO₄, ZnGa₂O₄ and ZnAl₂O₄, seven separations of O 1s from a metal's line, less the same in that metal's own oxide, were 92% (0.23 eV) off in r²SCAN, which misses that bar, though the sources themselves scatter by 0.1 to 0.3 eV. The shifts of metal–metal bonds in GaSe and InSe had the right sign and were 33% too small, but are too few for a test. No shift at a vacancy or a hydride was checked.", "series": "XPS shifts: added H atoms in amorphous In₂O₃", "cell": {"name": "cell 4, site 104", "atoms_with_no_defect": "In72 O108", "side_Å": 13.44, "film's_density_g/cm³": 6.77}, "charge": "+1", "hydrogen_is": "a hydroxyl", "atoms_within_4_Å_of_the_defect_or_described_below,_by_their_numbers_in_this_cell,_xyz_in_Å": "H 180: 0.00 0.00 0.00; O 147: 0.91 -0.29 0.24; O 159: -1.61 0.59 -0.82; In 25: 1.17 -1.32 2.27; In 63: 2.15 -1.59 -1.08; In 53: 2.64 1.17 0.58; O 88: -2.21 -1.66 1.04; O 104: -0.40 -0.08 2.97; In 34: -0.72 1.72 -2.43; In 10: -2.65 -1.19 -1.06; In 66: -2.35 2.17 0.40; O 139: -0.79 3.18 -0.79; O 163: 1.64 2.64 1.65; O 119: 2.26 2.52 -1.17; O 86: 3.46 0.01 -0.96; In 48: 0.31 1.92 3.08; O 90: 2.62 -2.42 0.91; O 173: 1.91 -0.80 -3.12; O 145: -1.44 2.66 2.20; O 82: 0.17 -3.13 2.09; O 103: 2.97 -0.17 2.41; In 42: -2.56 -0.46 2.83; O 112: 1.16 -3.42 -1.34; O 76: -1.45 0.03 -3.58", "atoms": [{"line": "O 1s of atom 147", "is": "a hydroxyl's O", "neighbours_(and_how_many_O_each_metal_has)": "In at 2.23 Å (6 O), In at 2.28 Å (6 O), In at 2.29 Å (6 O); H at 0.986 Å", "from_the_defect_Å": 0.99, "in_the_perfect_film": "In at 2.12 Å (6 O), In at 2.12 Å (6 O), In at 2.13 Å (6 O)", "moved_from_there_Å": 0.16, "initial-state_shift_in_r²SCAN_eV": 1.18, "of_which_the_change_from_the_perfect_film_eV": 1.38, "shift_with_the_hole_eV": {"r²SCAN": 1.87, "LAK": 2.04, "HSE06": 1.89}}, {"line": "In 3d of atom 10", "is": "the most changed metal within 4 Å", "neighbours": "O at 2.08, 2.09, 2.12, 2.20 and 2.46 Å; nearest metal In at 3.26 Å", "from_the_defect_Å": 3.09, "in_the_perfect_film": "O at 2.05, 2.09, 2.13, 2.19 and 2.44 Å; nearest metal In at 3.25 Å", "moved_from_there_Å": 0.07, "initial-state_shift_in_r²SCAN_eV": 0.34, "of_which_the_change_from_the_perfect_film_eV": 0.21, "shift_with_the_hole_eV": {"r²SCAN": 0.28, "LAK": 0.27, "HSE06": 0.3}}], "other_atoms_within_4_Å": {"columns": "the atom (and its neighbours), its distance from the defect in Å, its initial-state shift in r²SCAN, and the change in that from the perfect film, in eV", "rows": ["O 159 (In3) 1.91 0.22 0.33", "In 25 (6 O) 2.87 0.23 0.11", "In 63 (6 O) 2.88 0.08 0.19", "In 53 (6 O) 2.94 0.09 0.17", "O 88 (In3) 2.96 -0.32 -0.06", "O 104 (In4) 3.00 0.13 -0.16", "In 34 (5 O) 3.06 0.34 0.02", "In 66 (5 O) 3.23 -0.06 0.04", "O 139 (In4) 3.37 0.27 -0.04", "O 163 (In4) 3.52 0.37 0.04", "O 119 (In4) 3.58 -0.18 0.00", "O 86 (In4) 3.59 0.26 0.04", "In 48 (5 O) 3.64 0.09 -0.06", "O 90 (In4) 3.68 0.35 0.20", "O 173 (In4) 3.74 0.12 0.08", "O 145 (In3) 3.75 -0.20 -0.01", "O 82 (In4) 3.77 0.39 -0.04", "O 103 (In4) 3.82 0.55 0.17", "In 42 (6 O) 3.84 0.06 -0.04", "O 112 (In4) 3.85 0.47 0.12", "O 76 (In3) 3.87 -0.38 0.08"]}, "initial-state_shifts_in_r²SCAN_of_the_cell's_107_O_other_than_a_hydroxyl's": {"mean_change_from_the_perfect_film_of_the_14_within_4_Å_eV": 0.05, "greatest_eV": {"here": 0.62, "at_the_same_sites_in_the_perfect_film": 0.6}, "number_over_+0.8_eV": {"here": 0, "at_the_same_sites_in_the_perfect_film": 0}}, "rough_addition_to_the_shifts_beside_the_defect_if_it_were_alone,_with_no_background_or_free_carriers,_as_a_point_charge_in_the_film's_calculated_static_permittivity_eV": 0.16, "mean_seconds_for_one_hole_on_16_vCPUs,_with_the_last_two_starting_from_r²SCAN's_orbitals": {"the start in PBEsol": 254, "r²SCAN": 380, "LAK": 528, "HSE06": 2540}, "run_times": ["r²SCAN ground state, with core levels and field gradients, in VASP, 2 runs (180 to 181 atoms): 618 to 721 s each on 16 vCPUs (AMD EPYC).", "single points with a core hole in r²SCAN, then LAK, then HSE06, in VASP, 2 runs (181 atoms): 3,035 to 4,370 s each on 16 vCPUs (AMD EPYC, Intel Xeon).", "LAK ground state, with core levels and field gradients, in VASP (181 atoms): 918 s on 16 vCPUs (AMD EPYC).", "HSE06 ground state, with core levels and field gradients, in VASP (181 atoms): 2,701 s on 16 vCPUs (AMD EPYC)."]}